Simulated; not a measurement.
{"formula": "Nb2RuPd", "space_group": "P4/mmm", "property": "optical response and colour of a metal", "method": {"name": "r²SCAN", "program": "dft", "known_error": "In our tests on 21 metals, its reflectance near 633 nm missed the measured one by 4 percentage points in the median, but by 19 to 28 in copper, TiN and AuAl₂, and in an earlier test by 38 in VN."}, "notes": ["The spectrum is that of independent particles, without local fields or spin–orbit coupling. The free electrons' damping isn't calculated, but taken as 0.1 eV. The transitions between bands are smeared by 0.1 eV, and their lifetimes, which would smooth peaks and dips, are left out.", "A reflectance is a flat surface's at normal incidence, and the colour is that of its mirror reflection in daylight. They and ε are means over polarisations. The film is free-standing and has that mean ε, and the sunlight is AM1.5G. The sphere is far smaller than the wavelength, and a value for a range is a mean over photon energy.", "The lowest plasmon is taken as the first energy at which ε₁ rises through zero with an ε₂ under 2, or under 5 if that zero is sharp. The strongest peak of energy loss can lie far higher. Over 8 eV ε₁ often grazes zero, so the plasmon can be many eV wide, and another zero could have counted. Its energy hasn't been tested against measurement."], "structure": {"cell": {"a": 4.057, "c": 3.855}, "sites": [["Nb", "2e", 0, 0.5, 0.5], ["Ru", "1a", 0, 0, 0], ["Pd", "1c", 0.5, 0.5, 0]], "relaxed_in": "r²SCAN", "starting_structure": "a calculated one from the Alexandria database"}, "values": {"unscreened_plasma_energy_of_free_electrons_eV": 7.02, "least_unscreened_plasma_energy_over_polarisations_eV": 6.87, "polarisation_of_plasmon_and_onset": "none, as they are those of the mean ε", "lowest_plasmon_eV": 9.66, "interband_onset_eV": null, "reflectance_percent": {"450 nm": 61, "550 nm": 64, "633 nm": 64, "650 nm": 63}, "permittivity_at_633_nm": {"ε1": -3.2, "ε2": 35}, "interband_ε2": {"0.5 eV": 87, "0.75 eV": 36, "1 eV": 26, "1.25 eV": 26, "1.5 eV": 27, "2 eV": 34, "3 eV": 19, "5 eV": 13}, "plasmonic_quality_−ε1/ε2_at_633_nm": 0.09, "colour_CIELAB": {"L*": 84, "a*": 0, "b*": 2, "C*": 2}, "sunlight_absorbed_by_an_opaque_piece_percent": 32, "daylight_through_a_10_nm_film_percent": 14, "width_of_hyperbolic_range_eV": 0.0, "absorption_of_a_small_sphere_in_water_um2_per_um3": {"400 to 700 nm": 10, "700 to 1350 nm": 4.3}, "mean_interband_ε2_from_800_to_2500_nm": 35}, "ground_state": {"method": "r²SCAN", "program": "dft", "energy_above_hull_meV_per_atom": 111, "magnetic_order": "none"}, "notes_on_the_results": {"notes": ["The free electrons' plasma energy is 7.02 eV (6.9 across c and 7.3 along c). The mean ε₁ first rises through zero at 1.57 eV, but with an ε₂ of 30 that is too damped to count as a plasmon. The lowest zero that is sharp, or has little loss, is the plasmon at 9.66 eV.", "Up to 8 eV, the mean ε₂ of the transitions between bands has a local peak of 34 at 1.9 eV. It is already over 1 at 0.3 eV, the lowest energy that is looked at, so no onset is given. A clear window, in which it stays under 1 just above the plasmon, is looked for only where the plasmon lies under 5 eV.", "The absorption of a small sphere of it in water has no strong, clear peak between 0.5 and 5 eV, but rises to 43 μm² per μm³ by 5 eV. The sphere's plasmon needs ε₁ near −3.5 and a small ε₂.", "From 3.02 eV to 3.41 eV, ε₁ is negative for one polarisation and positive for another, and that is the widest of several such stretches. But to count as hyperbolic it has to be larger in size than ε₂ in both, and no such range is 0.05 eV wide. Within that stretch it comes nearest at 3.24 eV, where ε is −8.9 + 16i across c and 1.7 + 17i along c."]}, "run_times": {"this_property": ["r²SCAN single point with independent-particle optics (4 atoms, 896 k-points, 448-point k-mesh for the optics, 72 bands, k·p interpolation between the k-points): 49 s on 4 vCPUs (Intel Xeon)."]}}